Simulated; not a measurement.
{"material": "amorphous SiO₂", "defect": "Sn in place of Si", "method": "These results are calculated by density functional theory, in the hybrid HSE06 unless a key names another functional. The film is modelled by 6 periodic cells, with no surface, which were chosen from 12 for a low energy, a wide gap and few dangling bonds. First the learned potential PET-MAD-S 1.6 quenched them from the melt at about 80 K/ps, with springs to keep hot anions from pairing. r²SCAN then aged each by keeping whichever of over 100 local disturbances lowered it, and r²SCAN+rVV10 relaxed it to zero stress. Plain r²SCAN then relaxed its atoms once more. Each site is a random Si atom of a cell. The film only relaxes about the defect, and isn't melted or annealed with it, so an impurity that was there during growth may be bonded otherwise. Our plane-wave PAW DFT code relaxed each charge at fixed volume and spin, first in r²SCAN (500 eV) from distorted starts and from the neighbouring charges' structures, and then in HSE06 (450 eV) from the best of those, at the k-point (¼, ¼, ¼), with Γ too for the band edges. Spin–orbit coupling and zero-point motion are left out. Charged cells have Kumagai and Oba's correction, and vertical levels that of Gake et al., both in our own code, with the film's dielectric constants from perturbation theory in r²SCAN, at Γ in one to three of its cells.", "known_error": "In our tests, mostly on vacancies, H and main-group guests in oxides and nitrides, a site's thermodynamic level in HSE06 moved by 0.05 eV in VASP at the same structures (root mean square), by 0.2 in a cell four times as large, and by 0.2 with 60% more starts, which moved a mean of six sites by 0.1. Most hardly moved, and a few by 1 eV or more. Those starts moved HSE06's vertical levels by 0.4 eV, and formation energies in both HSE06 and r²SCAN by 0.2, apart from two sites in Si₃N₄. Where we compared them, HSE06's gaps of such cells lay from about 1.5 eV under measured ones (SiO₂ and AlN) to about 1 over (Nb₂O₅), so whether a level near an edge is in a real film's gap isn't settled.", "check_against_measurements": "In HSE06, eleven vertical levels in amorphous oxides were 0.9 eV from measured absorption, photoemission and detrapping energies (root mean square), which misses our bar of 0.6, though an absorption also has the attraction that these leave out. The error in a change was 1.2 eV, against 2.1 for predicting none. HSE06's thermodynamic levels in two silicate glasses failed against redox potentials in melts: under 80% of pairs were in order, and changes were worse than predicting none. A melt compensates each charge and these cells don't, and the errors follow the defect's charge, by about 1 eV for each unit.", "warnings": ["Some of these results are doubtful; see the notes after them."], "definitions": "A level is the Fermi level at which two relaxed charges are equal in energy, whatever barrier lies between them. A vertical level keeps the atoms of its first charge, and has no attraction between electron and hole. Each method's edges are its own highest filled and lowest empty levels of the same cell with nothing added. They can be tail states, and they and the film's own traps can lie on the miscoordinated atoms that a fast quench leaves. U is the level at which a charge gains an electron less that at which it loses one. It is given only at sites where every carrier is on or beside the defect, and the spin on the Sn changes in both steps with no bond between anions made or broken, so its mean needn't be the difference of the mean levels. A carrier counts as spread if under about half of it lies in a sphere of 15 atoms' volume. So small a cell can't hold a shallow, hydrogen-like state. A state with no unpaired electron is spin-restricted. Each method has its own state of each charge, which is the lowest that it found, except that one with a spread carrier has to be 0.7 eV lower to count, and one with a carrier trapped elsewhere 0.5 eV. Charges that weren't tried can be lower, as the film itself can trap further carriers. A bond is any contact within 0.45 Å of the covalent radii's sum that no third atom bridges at over 80°. Formation energies have the Fermi level at the method's own valence edge, and exchange atoms with grey Sn and Si. They leave out what the glass itself gained, where undoing the defect shows a gain. If the Sn held all the change, its formal valence would be the charge plus 4. An atom's spin or share is that in its Voronoi cell.", "charges_tried": ["+1", "0", "−1", "−2"], "site": "4 of 6", "place_angstrom": [1.05, 2.46, 9.49], "bonds_of_the_Si_that_was_there_in_r2scan": "O at 1.60, O at 1.61, O at 1.61, O at 1.62 Å", "the_host_cells_atoms_by_number_of_bonds_in_r2scan": {"O": {"2": 72}, "Si": {"4": 36}}, "structure_before_relaxing_made_from_the_r2scan_host": {"lattice_angstrom": [[11.41, 0.223, 0.147], [0.223, 12.046, -0.093], [0.147, -0.094, 12.041]], "positions_angstrom": {"O1": [6.45, 6.72, 9.76], "O2": [2.23, 5.91, 9.3], "O3": [4.02, 2.93, 5.45], "O4": [10.4, 8.56, 7.47], "O5": [5.74, 7.65, 3.22], "O6": [7.11, 5.96, 4.76], "O7": [0.32, 7.21, 5.34], "O8": [8.82, 6.35, 10.98], "O9": [1.37, 2.46, 5.57], "O10": [2.19, 7.84, 0.59], "O11": [10.82, 7.59, 9.81], "O12": [8.54, 3.82, 3.38], "O13": [9.56, 9.75, 0.67], "O14": [0.62, 6.13, 2.06], "O15": [2.11, 3.49, 10.1], "O16": [2.99, 0.72, 0.73], "O17": [9.32, 1.79, 11.4], "O18": [7.53, 3.39, 10.34], "O19": [2.1, 5.39, -0.1], "O20": [8.38, 8.29, 9.2], "O21": [4.98, 0.57, 4.84], "O22": [0.73, 9.84, 1.33], "O23": [10.17, 10.09, 9.67], "O24": [11.16, 5.97, 7.54], "O25": [3.62, 11.52, 2.97], "O26": [10.0, 3.88, 6.52], "O27": [7.49, 8.54, 4.92], "O28": [10.43, 8.42, 2.69], "O29": [8.2, 3.86, 0.78], "O30": [3.13, 5.92, 2.19], "O31": [2.86, -0.24, 10.22], "O32": [2.95, 11.1, 7.57], "O33": [11.42, 5.29, 10.76], "O34": [10.65, 7.32, 0.34], "O35": [8.27, 2.16, 5.46], "O36": [7.47, 8.48, 11.68], "O37": [3.11, 10.21, 0.08], "O38": [9.35, 5.94, 2.15], "O39": [6.85, 1.59, 12.06], "O40": [8.44, 2.44, 8.03], "O41": [0.8, 11.22, 8.96], "O42": [5.89, 10.27, 3.75], "O43": [2.76, 7.3, 4.4], "O44": [5.35, 11.64, 11.32], "O45": [9.19, 6.81, 5.99], "O46": [11.1, 11.71, 11.49], "O47": [2.26, 4.69, 4.49], "O48": [6.73, 4.58, 8.16], "O49": [2.59, 4.38, 7.09], "O50": [1.54, 11.88, 5.49], "O51": [7.61, 9.15, 2.22], "O52": [5.39, 0.44, 1.81], "O53": [3.8, 2.08, 2.99], "O54": [6.28, 2.6, 3.87], "O55": [11.81, 1.99, 10.95], "O56": [10.29, 11.2, 2.79], "O57": [11.46, 3.49, 8.66], "O58": [3.84, 10.42, 5.31], "O59": [6.74, 5.4, 2.25], "O60": [1.11, 9.35, 10.81], "O61": [11.14, 1.33, 4.03], "O62": [2.44, 7.03, 6.97], "O63": [10.72, 1.42, 1.46], "O64": [1.68, 9.3, 5.96], "O65": [4.7, 5.42, 4.09], "O66": [1.8, 1.4, 8.53], "O67": [9.22, 4.8, 8.84], "O68": [4.54, 5.96, 8.07], "O69": [8.6, 1.27, 3.06], "O70": [7.46, 11.13, 0.4], "O71": [6.77, 7.05, 7.12], "O72": [10.57, 1.37, 6.57], "Si73": [7.89, 2.45, 3.93], "Si74": [8.23, 4.77, 2.11], "Si75": [3.82, 0.72, 2.11], "Si76": [6.12, 0.23, 0.39], "Si77": [1.97, 6.35, 1.17], "Si78": [8.0, 2.65, 11.69], "Si79": [2.95, 5.78, 7.85], "Si80": [3.76, 11.54, 11.54], "Si81": [0.41, 1.15, 5.37], "Si82": [2.25, 11.88, 8.77], "Si83": [7.95, 3.77, 8.85], "Si84": [1.83, 7.72, 5.65], "Si85": [2.46, 10.69, 6.08], "Si86": [10.61, 7.2, 6.61], "Si87": [10.56, 6.99, 1.92], "Si88": [4.66, 11.19, 4.19], "Si89": [10.52, 4.55, 7.9], "Si90": [2.54, 3.59, 5.66], "Si91": [7.95, 9.63, 0.71], "Si92": [9.93, 8.66, 9.0], "Si93": [10.43, 6.55, 10.97], "Si94": [10.15, 0.79, 2.86], "Si95": [11.5, 10.68, 10.33], "Si96": [10.6, 9.87, 1.92], "Si97": [6.05, 6.09, 3.54], "Si98": [10.74, 1.23, 11.89], "Si99": [1.75, 9.32, 0.18], "Si100": [3.17, 5.84, 3.8], "Si101": [6.7, 8.92, 3.54], "Si102": [7.73, 7.46, 10.43], "Si103": [1.66, 4.98, 10.49], "Si104": [4.8, 2.09, 4.31], "Si105": [9.32, 2.41, 6.65], "Si106": [7.63, 7.13, 5.74], "Si107": [6.13, 6.09, 8.27], "Sn108": [1.05, 2.46, 9.49]}}, "gap_in_hse06_ev": 7.47, "gap_in_r2scan_ev": 6.37, "levels": [{"charges": "+1/0", "above_valence_edge_in_hse06_ev": 0.18, "below_conduction_edge_in_hse06_ev": 7.29, "notes_on_hse06": ["Here the spin changes on the atoms beside the Sn, and hardly on the Sn itself."]}, {"charges": "0/−1", "above_valence_edge_in_hse06_ev": 5.45, "below_conduction_edge_in_hse06_ev": 2.02, "above_valence_edge_in_r2scan_ev": 4.43}, {"charges": "−1/−2", "above_valence_edge_in_hse06_ev": 5.97, "below_conduction_edge_in_hse06_ev": 1.51, "above_valence_edge_in_r2scan_ev": 5.08}], "vertical_levels": [{"from_charge": "+1", "to_charge": "0", "above_valence_edge_in_hse06_ev": 2.0, "below_conduction_edge_in_hse06_ev": 5.47}, {"from_charge": "0", "to_charge": "−1", "above_valence_edge_in_hse06_ev": 7.29, "below_conduction_edge_in_hse06_ev": 0.19}, {"from_charge": "−1", "to_charge": "0", "above_valence_edge_in_hse06_ev": 3.55, "below_conduction_edge_in_hse06_ev": 3.92}, {"from_charge": "−1", "to_charge": "−2", "above_valence_edge_in_hse06_ev": 7.68, "below_conduction_edge_in_hse06_ev": -0.2, "notes_on_hse06": ["Here it lies within the conduction band."]}, {"from_charge": "−2", "to_charge": "−1", "above_valence_edge_in_hse06_ev": 4.22, "below_conduction_edge_in_hse06_ev": 3.25}], "u_by_charge_in_hse06_ev": {"−1": 0.52}, "states_in_hse06": [{"charge": "+1", "unpaired_electrons": 1, "carriers": "on or beside the defect", "lowest_of_the_charges_tried_at_fermi_levels": "below 0.18 eV", "correction_included_in_hse06_ev": 0.52, "bonds_of_the_added_Sn": "O at 1.89, O at 1.93, O at 1.95, O at 2.09, O at 2.30 Å", "atoms_with_most_spin": [{"atom": "O15", "spin": 0.84, "from_the_added_atom_angstrom": 2.1, "bonds": "Si at 1.69, Sn at 2.09 Å"}, {"atom": "O2", "spin": 0.1, "from_the_added_atom_angstrom": 4.0, "bonds": "Si at 1.59, Si at 1.64 Å"}], "other_minima": [{"uncorrected_energy_over_this_in_hse06_ev": 0.18, "unpaired_electrons": 1, "carriers": "some trapped elsewhere in the film"}, {"uncorrected_energy_over_this_in_hse06_ev": 0.27, "unpaired_electrons": 1}], "unpaired_electrons_tried_in_either_method": [1], "starts": {"HSE06": 3, "r²SCAN": 9}, "largest_force_ev_per_angstrom": 0.025, "relaxed_positions_of_atoms_that_moved_over_0.15_angstrom": {"O1": [6.46, 6.94, 9.71], "O2": [2.23, 5.78, 9.16], "O8": [8.8, 6.49, 10.86], "O11": [10.88, 7.76, 9.9], "O16": [3.13, 0.65, 0.6], "O17": [9.43, 1.95, 11.38], "O20": [8.48, 8.55, 9.24], "O23": [10.46, 10.28, 9.43], "O26": [9.85, 3.92, 6.53], "O31": [3.21, -0.53, 10.12], "O32": [2.67, 10.61, 7.64], "O37": [3.24, 10.14, 0.14], "O41": [0.96, 11.79, 9.28], "O42": [5.76, 10.19, 3.72], "O43": [2.72, 7.17, 4.29], "O44": [5.57, 11.53, 11.37], "O46": [10.96, 11.78, 11.56], "O47": [2.25, 4.57, 4.34], "O48": [6.75, 4.71, 8.25], "O49": [2.64, 4.41, 6.94], "O50": [1.43, 11.86, 5.67], "O55": [11.99, 2.06, 11.45], "O57": [11.58, 3.55, 8.46], "O60": [1.23, 9.59, 10.8], "O61": [11.04, 1.24, 4.17], "O63": [10.58, 1.39, 1.65], "O64": [1.61, 9.23, 5.64], "O66": [2.4, 1.24, 8.36], "O69": [8.5, 1.12, 3.2], "O70": [7.65, 11.2, 0.53], "O72": [10.51, 1.43, 6.7], "Si76": [6.26, 0.23, 0.47], "Si80": [3.97, 11.41, 11.53], "Si82": [2.54, 11.74, 8.74], "Si84": [1.79, 7.64, 5.52], "Si85": [2.34, 10.59, 6.04], "Si92": [10.05, 8.8, 8.98], "Si94": [10.05, 0.68, 3.01], "Si95": [11.58, 10.9, 10.38], "Si98": [10.71, 1.28, 12.09], "Si100": [3.17, 5.74, 3.69], "Si102": [7.75, 7.65, 10.39], "Sn108": [0.97, 2.03, 9.43]}}, {"charge": "0", "unpaired_electrons": 0, "lowest_of_the_charges_tried_at_fermi_levels": "above 0.18 eV and below 5.45 eV", "formation_energy_in_r2scan_ev": 5.01, "bonds_of_the_added_Sn": "O at 1.91, O at 1.91, O at 1.93, O at 1.94 Å", "unpaired_electrons_tried_in_either_method": [0], "starts": {"HSE06": 2, "r²SCAN": 8}, "largest_force_ev_per_angstrom": 0.031, "relaxed_positions_of_atoms_that_moved_over_0.15_angstrom": {"O2": [2.15, 6.05, 9.11], "O10": [2.17, 7.99, 0.79], "O15": [2.35, 3.69, 10.13], "O16": [3.13, 0.76, 0.59], "O17": [9.55, 2.06, 11.37], "O19": [2.13, 5.73, -0.28], "O22": [0.71, 9.99, 1.38], "O23": [10.33, 10.16, 9.51], "O26": [9.85, 3.9, 6.47], "O30": [3.16, 5.82, 2.06], "O31": [3.14, -0.43, 10.1], "O32": [2.77, 10.68, 7.58], "O39": [7.1, 1.49, 12.01], "O41": [0.89, 11.52, 9.2], "O43": [2.67, 7.21, 4.2], "O44": [5.51, 11.57, 11.34], "O46": [10.86, 11.73, 11.5], "O55": [12.11, 1.86, 11.41], "O56": [10.2, 11.11, 2.91], "O57": [11.43, 3.45, 8.46], "O60": [1.13, 9.49, 10.89], "O62": [2.49, 7.08, 6.78], "O63": [10.6, 1.32, 1.6], "O64": [1.62, 9.26, 5.62], "O66": [2.23, 1.22, 8.33], "O69": [8.5, 1.19, 3.16], "O70": [7.53, 11.09, 0.54], "Si80": [3.9, 11.51, 11.5], "Si82": [2.42, 11.73, 8.72], "Si84": [1.79, 7.67, 5.46], "Si94": [10.04, 0.69, 2.98], "Si99": [1.76, 9.44, 0.28], "Si100": [3.14, 5.74, 3.67], "Si103": [1.71, 5.13, 10.36], "Sn108": [1.18, 2.32, 9.52]}}, {"charge": "−1", "unpaired_electrons": 1, "carriers": "on or beside the defect", "lowest_of_the_charges_tried_at_fermi_levels": "above 5.45 eV and below 5.97 eV", "formation_energy_in_r2scan_ev": 9.44, "correction_included_in_hse06_ev": 0.29, "bonds_of_the_added_Sn": "O at 1.98, O at 2.03, O at 2.05, O at 2.09 Å", "atoms_with_most_spin": [{"atom": "Sn108", "spin": 0.5}, {"atom": "O55", "spin": 0.16, "from_the_added_atom_angstrom": 2.1, "bonds": "Si at 1.58, Sn at 2.09 Å"}, {"atom": "O57", "spin": 0.13, "from_the_added_atom_angstrom": 2.0, "bonds": "Si at 1.57, Sn at 2.05 Å"}], "unpaired_electrons_tried_in_either_method": [1], "starts": {"HSE06": 1, "r²SCAN": 14}, "largest_force_ev_per_angstrom": 0.024, "relaxed_positions_of_atoms_that_moved_over_0.15_angstrom": {"O2": [2.18, 5.9, 9.11], "O3": [4.06, 2.78, 5.38], "O4": [10.32, 8.82, 7.5], "O5": [5.66, 7.55, 3.1], "O6": [7.03, 6.07, 4.83], "O7": [0.29, 7.58, 5.29], "O10": [2.28, 7.9, 0.76], "O12": [8.71, 3.75, 3.45], "O13": [9.5, 9.69, 0.87], "O14": [0.68, 6.06, 1.94], "O16": [3.08, 0.81, 0.64], "O17": [9.43, 1.77, 11.54], "O18": [7.69, 3.45, 10.44], "O19": [2.15, 5.61, -0.33], "O21": [5.31, 0.63, 4.51], "O22": [0.71, 9.81, 1.48], "O23": [10.16, 10.12, 9.84], "O24": [10.92, 6.27, 7.31], "O25": [3.49, 11.83, 3.03], "O26": [9.77, 4.05, 6.43], "O27": [7.08, 8.68, 4.96], "O30": [3.17, 5.71, 2.04], "O31": [2.96, -0.4, 10.18], "O32": [2.66, 10.6, 7.73], "O37": [3.08, 10.3, 0.23], "O41": [0.73, 11.36, 9.26], "O42": [5.32, 10.1, 3.69], "O43": [2.65, 7.05, 4.2], "O45": [9.1, 7.31, 5.76], "O46": [11.0, 11.62, 11.77], "O47": [2.29, 4.44, 4.33], "O48": [6.76, 4.69, 8.32], "O49": [2.78, 4.41, 6.91], "O50": [1.28, 11.74, 5.76], "O51": [7.38, 9.32, 2.3], "O53": [4.0, 2.26, 2.83], "O54": [6.37, 2.82, 3.87], "O55": [12.07, 1.87, 11.57], "O56": [10.24, 11.05, 3.03], "O57": [11.75, 3.96, 8.17], "O58": [3.87, 11.19, 5.59], "O59": [6.86, 5.35, 2.34], "O60": [1.11, 9.37, 10.97], "O61": [11.02, 1.21, 4.27], "O62": [2.44, 7.02, 6.8], "O63": [10.62, 1.3, 1.76], "O64": [2.17, 9.28, 5.48], "O66": [1.97, 1.18, 8.33], "O69": [8.51, 1.13, 3.25], "O72": [10.54, 1.55, 6.77], "Si74": [8.33, 4.69, 2.19], "Si75": [3.86, 0.85, 2.04], "Si81": [0.36, 1.12, 5.56], "Si83": [8.02, 3.89, 8.93], "Si84": [1.89, 7.71, 5.46], "Si86": [10.5, 7.56, 6.48], "Si88": [4.56, 11.41, 4.18], "Si89": [10.49, 4.78, 7.7], "Si94": [10.06, 0.64, 3.11], "Si95": [11.47, 10.71, 10.55], "Si96": [10.59, 9.79, 2.08], "Si98": [10.8, 1.16, 12.19], "Si99": [1.77, 9.36, 0.34], "Si100": [3.16, 5.62, 3.64], "Si101": [6.38, 8.93, 3.51], "Si103": [1.66, 4.97, 10.34], "Si104": [4.93, 2.18, 4.18], "Si105": [9.25, 2.54, 6.71], "Si106": [7.5, 7.31, 5.74], "Sn108": [0.69, 2.3, 9.43]}}, {"charge": "−2", "unpaired_electrons": 0, "carriers": "on or beside the defect", "lowest_of_the_charges_tried_at_fermi_levels": "above 5.97 eV", "formation_energy_in_r2scan_ev": 14.52, "correction_included_in_hse06_ev": 1.34, "bonds_of_the_added_Sn": "O at 2.02, O at 2.12, O at 2.15 Å", "unpaired_electrons_tried_in_either_method": [0, 2], "starts": {"HSE06": 2, "r²SCAN": 28}, "largest_force_ev_per_angstrom": 0.028, "relaxed_positions_of_atoms_that_moved_over_0.15_angstrom": {"O1": [6.42, 6.96, 9.73], "O2": [2.42, 5.99, 9.34], "O3": [4.02, 2.75, 5.39], "O4": [10.35, 8.94, 7.46], "O5": [5.59, 7.54, 2.86], "O6": [7.09, 6.3, 4.68], "O7": [0.11, 7.2, 5.43], "O8": [8.81, 6.45, 10.83], "O13": [9.53, 9.79, 0.84], "O14": [0.6, 6.07, 1.91], "O16": [3.04, 0.85, 0.5], "O17": [9.39, 1.71, 11.55], "O20": [8.38, 8.52, 9.23], "O21": [4.95, 0.46, 4.54], "O23": [10.22, 10.18, 9.81], "O24": [9.72, 6.42, 7.23], "O25": [3.26, 11.84, 2.83], "O26": [9.86, 3.97, 6.49], "O27": [6.59, 8.84, 4.87], "O31": [3.03, -0.45, 10.09], "O32": [2.88, 10.77, 7.57], "O34": [10.52, 7.37, 0.3], "O41": [0.86, 11.29, 9.1], "O42": [5.19, 10.15, 3.12], "O43": [2.53, 7.15, 4.35], "O45": [8.88, 8.05, 5.51], "O46": [11.15, 11.67, 11.67], "O47": [2.29, 4.54, 4.51], "O48": [6.9, 4.81, 8.29], "O49": [2.96, 4.31, 7.06], "O50": [1.35, 11.79, 5.66], "O51": [7.45, 9.24, 2.28], "O53": [3.87, 2.25, 2.83], "O55": [12.02, 1.99, 11.47], "O56": [10.33, 11.08, 3.02], "O57": [11.93, 5.02, 7.88], "O58": [3.62, 10.51, 5.12], "O59": [6.75, 5.26, 2.34], "O61": [11.07, 1.28, 4.22], "O63": [10.64, 1.3, 1.7], "O64": [1.6, 9.18, 5.85], "O66": [2.05, 1.26, 8.3], "O67": [9.46, 4.64, 8.96], "O69": [8.55, 1.11, 3.25], "O71": [6.77, 7.24, 7.09], "O72": [10.51, 1.45, 6.72], "Si75": [3.73, 0.91, 1.95], "Si81": [0.36, 1.14, 5.54], "Si83": [8.06, 3.86, 8.94], "Si84": [1.67, 7.59, 5.66], "Si85": [2.33, 10.59, 6.08], "Si86": [10.17, 7.71, 6.41], "Si88": [4.31, 11.24, 3.9], "Si89": [10.4, 5.0, 7.66], "Si92": [9.95, 8.83, 9.01], "Si94": [10.11, 0.67, 3.07], "Si95": [11.58, 10.74, 10.46], "Si98": [10.84, 1.21, 12.12], "Si101": [6.23, 8.96, 3.29], "Si102": [7.74, 7.61, 10.41], "Si106": [7.34, 7.6, 5.62], "Si107": [6.15, 6.26, 8.26], "Sn108": [0.54, 2.41, 9.26]}}], "notes_on_the_results": {"warnings": ["HSE06 often shares a hole between two O in silica, as at five of our six sites of Al there, where spin resonance finds it on one."]}}